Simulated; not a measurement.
{"formula": "ZnTe", "space_group": "F-43m", "property": "point defect", "of": {"defect": "Tb on Zn's site"}, "method": {"name": "r²SCAN+rVV10 supercell at one k-point, searched from several starting structures in PBEsol, corrected for its size, and set against HSE06's band edges, with the 4f electrons of Tb held in the core, as many as Tb³⁺ has", "program": "VASP 6.6.1, with our DFT code for the band edges and the permittivity, and pydefect 0.10.1 for the correction", "known_error": "This sort of defect wasn't checked systematically, but donors' levels deeper than 0.1 eV were 0.4 eV from measured ones on average, and anion vacancies' 0.6 eV; any level at which the 4f shell of Tb gains or loses an electron is missing, and so is any charge that needs one; formation energies were 0.5 eV off for Schottky and Frenkel pairs, nearly all in halides, and a like calculation of neutral oxygen vacancies was 0.8 eV off."}, "notes": ["Charges from +1 to −3 were calculated, in a supercell of 54 atoms whose images lie 12.9 Å apart. There, at one mean-value k-point, away from Γ, VASP relaxed 19 defect structures with PBEsol, and then, with r²SCAN+rVV10, the best at each charge that the defect held. A relaxation stops, often at its first step in the second functional, once it is predicted to gain under 4 meV more in the first or 8 meV in the second, and that gain is counted. One that runs out of steps may have up to 50 meV left. The size correction (after Kumagai and Oba) uses a static permittivity of 10.3.", "The 4f electrons of Tb are held in the core, so any band edge, level or trapping that they would bring is left out.", "This Tb has its usual valence at a charge of +1, so at −1 the last electrons may be trapped on the host's atoms beside it. Only the nearest neighbours are listed, so longer bonds may be left out.", "The remaining notes are on the crystal's structure and ground state.", "The gap in r²SCAN+rVV10 is typically 20 to 30% too narrow, by our tests.", "With spin–orbit coupling a gap in r²SCAN+rVV10 is usually too narrow, so it needn't be nearer the real one than the gap without."], "caution": "Some of these results are doubtful; see the notes after them.", "values": {"host_band_gap_eV": 2.32, "stable_charges": [1, -1], "transition_levels": [{"charges": "+1/-1", "above_valence_band_eV": 2.01, "below_conduction_band_eV": 0.31}], "formation_energy_with_fermi_level_at_valence_band_top_eV": {"+1": 0.67, "-1": 4.69, "-2": 7.52, "-3": 10.01}, "formation_energy_with_fermi_level_in_mid_gap_eV": 1.83, "growth_for_these_energies": {"favours_the_defect": "most", "chemical_potentials_from_elements_at_0_K_eV": {"Tb": -2.65, "Zn": -0.03}, "in_equilibrium_with": ["solid Tb₂Te₃ from the Materials Project", "solid TbZn₁₁ (structure by analogy)"]}}, "structure": {"cell": {"a": 6.082}, "sites": [["Zn", "4a", 0, 0, 0], ["Te", "4c", 0.25, 0.25, 0.25]], "relaxed_in": "r²SCAN+rVV10", "starting_structure": "a calculated one from the Materials Project"}, "ground_state": {"method": "r²SCAN+rVV10", "program": "our DFT code", "energy_above_hull_meV_per_atom": 0, "magnetic_order": "none"}, "notes_on_the_results": {"notes": ["Aligned by the mean electrostatic potential, HSE06's valence-band top lies 0.26 eV below r²SCAN+rVV10's, and its conduction-band bottom 0.22 eV above r²SCAN+rVV10's, whose gap is 1.84 eV with the supercell's settings. These values leave out spin–orbit coupling, which narrows the ground state's gap by 0.28 eV. Unless it is said below, a deep level stays put while those edges move, so its depth changes by that edge's shift.", "The level (+1/−1) takes more than one electron at once (negative U), and there the charge 0 lies 0.22 eV higher with its electron self-trapped (and its self-interaction taken out).", "At a charge of +1, it has 4 Te at 2.89 to 2.92 Å, where Zn had 4 Te at 2.63 Å. At a charge of −1, it has 1 Zn at 2.79 Å and 4 Te at 2.89 to 2.99 Å, where Zn had 4 Te at 2.63 Å, and lies 0.3 Å off the site, and one Zn atom has moved 1.9 Å towards the defect's site.", "At a charge of −3 it or the atoms near it can rearrange, but the best such structure that was found misses being stable by 0.68 eV where it comes nearest: it has 2 Zn at 2.77 Å and 4 Te at 2.84 to 3.10 Å, where Zn had 4 Te at 2.63 Å, and lies 0.7 Å off the site, and 2 Zn atoms have moved 1.6 to 1.7 Å towards the defect's site.", "These further numbers aren't settled. The distortion that traps the electron costs 0.15 eV, so that its light would peak at 2.09 eV.", "With the Fermi level at the valence-band top, the formation energy is 2.90 eV at a charge of 0. By these runs that charge is never stable.", "The remaining notes are on the crystal's structure and ground state.", "The crystal's relaxation began in space group P3_1 with 6 atoms in the primitive cell, and ended within 0.03 Å of the higher symmetry of space group F-43m."]}, "run_times": {"this_property": ["Our DFT code, r²SCAN single point, 2 runs (2 atoms): 4 s (6×6×6 k-mesh) and 6 s (9×9×9 k-mesh) on 4 vCPUs.", "Our DFT code, r²SCAN single point with band energies, 3 runs (2 atoms): from 5 s (7×7×7 k-mesh, bands at 4 k-points) to 7 s (6×6×6 k-mesh, bands at 45 k-points) on 4 vCPUs (AMD EPYC), summing to 18 s.", "Our DFT code, HSE06 single point with band energies (2 atoms, 6×6×6 k-mesh, bands at 3 k-points): 13 s on 16 vCPUs (AMD EPYC).", "Our DFT code, r²SCAN DFPT Γ-point phonons, permittivity and Born charges with their ground state (2 atoms, 7×7×7 k-mesh, further k-points of its own for the field's response): 16 s on 4 vCPUs (AMD EPYC).", "pydefect, finite-size charge corrections, 26 runs: 2 to 4 s each on 4 vCPUs, summing to 60 s.", "Its runs, timed or not, include those on the perfect crystal, and any on an element, but not those behind its hull of competing phases."]}}